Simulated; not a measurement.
{"formula": "K3LiMg2Cl8", "space_group": "P-3m1", "property": "orbital make-up of the electronic states", "method": {"name": "r²SCAN+rVV10, with Löwdin's projections of the states", "program": "our DFT code", "known_error": "In our tests on 61 crystals, our DFT code and VASP agreed within 0.05 eV on a centre and 1 point on a share nine times in ten, but another choice of orbitals often changes a share by 10 to 60% of itself, and typically moves a centre by 0.1 eV, or by 0.3 for an early metal's d and 0.7 for a metal's p."}, "notes": ["Our DFT code projects the states on free atoms' orbitals, made orthogonal by Löwdin's method, and our own script averages over energy, so counts and shares are approximate.", "A shell's centre is the mean energy of the middle 80% of its filled states, over all its element's atoms, and its marks are the means around their 10% and 90% points. Its count includes its share of the bonds, so a formally empty shell has one too.", "Energies are from the valence-band top, and states are counted down to −17 eV. A shell may have gaps between its marks, so its centre is a mean and needn't be a level. Weight in a distant band can pull a mark far out, and the centre too.", "The shares of the highest filled and the lowest empty state are means over any states that are degenerate with them. Those within 0.3 eV can differ, since a flatter band nearby can outweigh that state.", "The remaining notes are on the crystal's structure and ground state.", "The gap of a halide in r²SCAN+rVV10 is typically 25 to 35% too narrow, by our tests."], "caution": "Some of these results are doubtful; see the notes after them.", "structure": {"cell": {"a": 7.001, "c": 8.806}, "sites": [["K", "1a", 0, 0, 0], ["K", "2d", "1/3", "2/3", 0.3909], ["Li", "1b", 0, 0, 0.5], ["Mg", "2d", "1/3", "2/3", 0.7989], ["Cl", "2d", "1/3", "2/3", 0.0567], ["Cl", "6i", 0.162, 0.838, 0.6805]], "relaxed_in": "r²SCAN+rVV10", "starting_structure": "a calculated one from the Alexandria database"}, "values": {"filled_shells": {"K 3p": {"electrons_per_atom": 6.0, "centre_eV": -11.44, "lower_mark_eV": -11.7, "upper_mark_eV": -11.3}, "Cl 3p": {"electrons_per_atom": 5.8, "centre_eV": -1.11, "lower_mark_eV": -2.4, "upper_mark_eV": -0.3}}, "shares_within_0.3_eV_of_the_valence_band_top_percent": {"Cl 3p": 99, "the rest": 1}, "shares_within_0.3_eV_of_the_conduction_band_bottom_percent": {"Cl 3p": 3, "the rest": 97}, "shares_of_the_highest_filled_state_percent": {"Cl 3p": 100}, "shares_of_the_lowest_empty_state_percent": {"Cl 3p": 1, "the rest": 99}}, "ground_state": {"method": "r²SCAN+rVV10", "program": "our DFT code", "energy_above_hull_meV_per_atom": 78, "magnetic_order": "none"}, "notes_on_the_results": {"notes": ["The highest energy at which K 3p holds most of the states is −11.28 eV, and the next band begins 7.80 eV above that.", "The rest of the states lies in shells that aren't named, such as most elements' outer s, or in no orbital, as between the atoms. At the conduction-band bottom it is so large that the named shells are a poor description. Most metals' empty p shells aren't projected on, so their neighbours' counts and shares take in part of that weight."]}, "run_times": {"this_property": ["Our DFT code, r²SCAN+rVV10 single point with density of states (14 atoms, 48 k-points, 567-point k-mesh for the density of states): 10 s on 16 vCPUs (AMD EPYC)."]}}